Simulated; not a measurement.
{"formula": "ZnBe3Se4", "space_group": "P-43m", "property": "point defect", "of": {"defect": "Li on Zn's site"}, "method": {"name": "DD-RSH-CAM supercell at one k-point, with the atoms held where r²SCAN left them after a search in PBEsol, and corrected for its size", "program": "VASP 6.6.1, with our DFT code for the band gap and the permittivities, and pydefect 0.10.1 for the correction", "known_error": "Four deep acceptors' levels were 0.4 to 1.2 eV deeper than measured."}, "notes": ["Charges from +1 to −1 were calculated, in a supercell of 64 atoms whose images lie 10.6 Å apart. There, at one mean-value k-point, away from Γ, VASP relaxed nine defect structures with PBEsol, and then, with r²SCAN, the best at each charge that the defect held. A relaxation stops, often at its first step in the second functional, once it is predicted to gain under 4 meV more in the first or 8 meV in the second, and that gain is counted. One that runs out of steps may have up to 50 meV left. The size correction (after Kumagai and Oba) uses a static permittivity of 8.1.", "The remaining notes are on the crystal's structure and ground state.", "The gap in r²SCAN is typically 20 to 30% too narrow, by our tests."], "caution": "Some of these results are doubtful; see the notes after them.", "structure": {"cell": {"a": 5.293}, "sites": [["Zn", "1a", 0, 0, 0], ["Be", "3c", 0, 0.5, 0.5], ["Se", "4e", 0.2618, 0.2618, 0.2618]], "relaxed_in": "r²SCAN", "starting_structure": "a calculated one, made by putting other elements into a structure from the Materials Project or the Crystallography Open Database and relaxing it with the learned potential PET-OMat"}, "values": {"stable_charges": null, "transition_levels": null}, "ground_state": {"method": "r²SCAN", "program": "our DFT code", "energy_above_hull_meV_per_atom": 25, "magnetic_order": "none"}, "notes_on_the_results": {"notes": ["VASP then ran DD-RSH-CAM on two of the defect's structures and on the perfect cell, with the atoms held. Those are the states that were stable in r²SCAN or might become so, and the hybrid hasn't tested any other charge. The valence-band top is the perfect cell's highest level, moved by r²SCAN's step from its k-point to the true top, and the gap of 4.0 eV is DD-RSH-CAM's by our DFT code. DD-RSH-CAM's share of exact exchange falls from 100% at short range to 17% at long range, which is the inverse of the crystal's electronic permittivity, and is half way between at 0.4 Å.", "Its levels in DD-RSH-CAM aren't settled, since at a charge of 0 a carrier has a wide orbital, which in so small a cell gains up to 0.3 eV too much by exchange with itself.", "Counting from the valence-band top, the study from r²SCAN's energies, in HSE06's gap of 3.6 eV, has (0/−1) at 0.21 eV. That puts (0/−1) 3.35 eV below HSE06's conduction-band bottom. That study's energy at a charge of 0 isn't plain r²SCAN's, whose self-interaction tends to spread a carrier. The trapped hole's energy is taken from its orbital, as calculated in the same structure without that carrier.", "These further numbers aren't settled. By DD-RSH-CAM's own states, at 0 and −1, (0/−1) lies 0.20 eV above the valence-band top. The energy of so spread a hole depends on the cell. At its one k-point, the perfect crystal's highest filled level lies 0.15 eV below the valence-band top, and the hole gains up to 0.29 eV by exchange with itself."]}, "run_times": {"this_property": ["Our DFT code, r²SCAN DFPT permittivity and Born charges with their ground state (8 atoms, 54 k-points, further k-points of its own for the field's response): 15 s on 4 vCPUs (AMD EPYC).", "Our DFT code, RPA@r²SCAN dielectric matrix at one q-point with its ground state (8 atoms, 4 k-points, 1,331 empty bands, 150 eV screening cutoff): 11 s on 16 vCPUs (AMD EPYC).", "Our DFT code, DD-RSH-CAM single point (8 atoms, 32 k-points): 13 s on 16 vCPUs (AMD EPYC).", "Our DFT code, r²SCAN single point (8 atoms, 54 k-points): 6 s on 4 vCPUs (AMD EPYC).", "Our DFT code, HSE06 single point (8 atoms, 32 k-points): 10 s on 16 vCPUs (AMD EPYC).", "Our DFT code, r²SCAN single point with band energies (8 atoms, 128 k-points, bands at 4 k-points): 9 s on 4 vCPUs (AMD EPYC).", "Our DFT code, r²SCAN DFPT Γ-point phonons, permittivity and Born charges with their ground state (8 atoms, 54 k-points, further k-points of its own for the field's response): 44 s on 4 vCPUs (AMD EPYC).", "pydefect, finite-size charge corrections, 12 runs: 2 to 5 s each on 4 vCPUs, summing to 38 s.", "Its runs, timed or not, include those on the perfect crystal, and the semilocal search for the defect's structures."]}}